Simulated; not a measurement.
{"formula": "Sc12Cu5Bi", "space_group": "Immm", "property": "magnetic ground state among collinear orders", "method": {"name": "r²SCAN", "program": "dft", "known_error": "On metals with no moment on V to Ni or in an f shell in our tests, it told rightly whether a magnet has a net moment or is an antiferromagnet in 4 of 7, gave moments to 7 of 18 that have no magnetic order, and made weak magnets' moments several times too large. Its competing phases and elements may have used any of our builds. Put on one zero, their energies agreed within 0.13 meV per atom in nine of ten, but about one magnetic run in fifty ended in another state."}, "notes": ["The moments are spins alone, and a site's is that within a sphere whose radius is about 0.4 of its atom's shortest bond.", "A label such as Sc1 counts that element's sites, in the structure's order.", "The values with spin–orbit coupling rest on a further run, with no atom moved and the spins started along c. All the others leave it out."], "caution": "Some of these results are doubtful; see the notes after them.", "values": {"magnetic_order": "ferromagnetic", "kind_of_order_is_decided_in_this_method": false, "net_moment_μB_per_formula_unit": 1.22, "magnetisation_T": 0.038, "site_moments_μB": {"Sc1": 0.06, "Sc2": 0.04, "Sc3": 0.04}, "spin_polarisation_at_fermi_level_percent": -5, "with_spin_orbit": {"net_spin_moment_μB_per_formula_unit": 1.07}, "without_it_on_the_same_k_points": {"net_spin_moment_μB_per_formula_unit": 1.08}, "list_of_orders": [{"order": "parallel spins", "energy_meV_per_magnetic_atom": 0}, {"order": "no moments", "energy_meV_per_magnetic_atom": 1.2}]}, "structure": {"cell": {"a": 8.89, "b": 8.902, "c": 9.472}, "sites": [["Sc", "8l", 0, 0.2996, 0.3152], ["Sc", "8m", 0.2005, 0, 0.2214], ["Sc", "8n", 0.1787, 0.2792, 0], ["Cu", "2a", 0, 0, 0], ["Cu", "4e", 0.3611, 0, 0], ["Cu", "4j", 0.5, 0, 0.3751], ["Bi", "2c", 0.5, 0.5, 0]], "relaxed_in": "r²SCAN", "starting_structure": "a calculated one from the Alexandria database"}, "ground_state": {"method": "r²SCAN", "program": "dft", "energy_above_hull_meV_per_atom": 39}, "notes_on_the_results": {"notes": ["By their coarse meshes of k-points, the list's energies can be several meV off.", "The polarisation is averaged over about 0.1 eV, and is negative since it favours the minority spin.", "The magnetic order is undecided, since the lowest states are too close to rank with confidence. One of them has no moments, and the values are for another. DFT often gives a metal weak moments that the real one lacks, so this one's may not be real.", "No state is clearly lower than this one, of those found from seven collinear starts. The list's distances and energies, per Sc, are from rougher runs with fewer k-points, on the structure relaxed from parallel spins. With the full k-points, and relaxed only where that promised a gain, the best other state lies 1.4 meV per Sc higher. One rougher run, whose opposed spins are slight within the atomic spheres, ended 0.8 meV per Sc below parallel spins, and isn't counted among the other states."]}}